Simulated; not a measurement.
{"formula": "GaO", "space_group": "P4_12_12", "property": "second-order optical susceptibility", "method": {"name": "the symmetry of the structure as r²SCAN relaxed it, within 0.03 Å", "program": "dft", "known_error": "It is exact for that structure, but the relaxation can lose a weak distortion, and can't find one that the starting structure's symmetry forbids."}, "notes": ["It is zero at low frequency, since the point group allows only d₁₄ = −d₂₅, which Kleinman's symmetry forbids there. At higher frequencies d₁₄ needn't be zero.", "The remaining notes are on the crystal's structure and ground state.", "The crystal lies 61 meV per atom above another structure of this formula, one from our own calculations in space group Pbca.", "The gap in r²SCAN is typically 20 to 30% too narrow, by our tests."], "structure": {"cell": {"a": 5.351, "c": 8.961}, "sites": [["Ga", "8b", 0.0532, 0.1641, 0.1523], ["O", "8b", 0.0587, 0.7375, 0.4604]], "relaxed_in": "r²SCAN", "starting_structure": "a calculated one from the Alexandria database"}, "values": {"powder_d_pm_per_V": 0.0, "largest_d_with_pump_and_harmonic_polarised_alike_pm_per_V": 0.0}, "ground_state": {"method": "r²SCAN", "program": "dft", "energy_above_hull_meV_per_atom": 61, "magnetic_order": "none"}}